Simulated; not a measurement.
{"formula": "NaLaBe2H8", "space_group": "P-3", "property": "Bader charges", "method": {"name": "r²SCAN, with Bader's analysis of the density", "program": "our DFT code", "known_error": "In our tests on over 100 crystals, our DFT code's and VASP's mean charges of an element differed by 0.01 e in the median, and by about 0.3 e at most, in perchlorates, where our DFT code's match a calculation with all the electrons."}, "notes": ["A Bader charge is not an oxidation state: in a salt it's usually smaller, and in an alloy it also counts how the atoms share the space.", "Our own script averages the atoms' charges, and gives any maximum of the density on a bond between two like atoms of a non-metal or metalloid to those atoms.", "The remaining notes are on the crystal's structure and ground state.", "The gap in r²SCAN is typically 20 to 30% too narrow, by our tests."], "values": {"mean_charges_e": {"Na": 0.87, "La": 1.98, "Be": 1.62, "H": -0.76}, "mean_basin_volumes_Å3": {"Na": 10.2, "La": 20.1, "Be": 2.1, "H": 12.1}}, "structure": {"cell": {"a": 4.569, "c": 7.316}, "sites": [["Na", "1a", 0, 0, 0], ["La", "1b", 0, 0, 0.5], ["Be", "2d", "1/3", "2/3", 0.2793], ["H", "2d", "1/3", "2/3", 0.4818], ["H", "6g", 0.0704, 0.3404, 0.2341]], "relaxed_in": "r²SCAN", "starting_structure": "a calculated one from the Alexandria database"}, "ground_state": {"method": "r²SCAN", "program": "our DFT code", "energy_above_hull_meV_per_atom": 1, "magnetic_order": "none"}, "run_times": {"this_property": ["Our DFT code, r²SCAN single point with Bader charges (12 atoms, 320 k-points): 8 s on 4 vCPUs (Intel Xeon)."]}}